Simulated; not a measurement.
{"formula": "Ba5ZnI4", "space_group": "I4/m", "property": "relaxed structure and formation energy", "method": {"name": "r²SCAN+rVV10", "program": "our DFT code"}, "notes": ["A learned potential took the relaxation's first steps, and DFT finished it. No distortion of lower symmetry was looked for, except any that an order of spins or orbitals brings, so the crystal may be unstable against one.", "The values with spin–orbit coupling rest on a further run, with no atom moved and the spins started along c. All the others leave it out. In our tests on six compounds, our DFT code and VASP differed by 0.01 eV per atom on average in the coupling's effect on the formation energy.", "The hull is built from a list of measured and predicted phases of these elements, in the same method. Most of those were relaxed by a learned potential and then loosely by DFT, which in a few left the potential's cell as it was.", "The states at the Fermi level are averaged over about 0.1 eV.", "A label such as Ba1 counts that element's sites, in the structure's order.", "The formation energy is relative to bcc Ba, hcp Zn and solid I₂.", "Our list of phases has no other structure of this formula, so none was compared.", "Without a U, r²SCAN+rVV10 can turn an insulating oxide or halide with moments into a metal.", "r²SCAN+rVV10 can give a metal moments that are too large, or that the real one lacks, and can choose the wrong order."], "caution": "Some of these results are doubtful; see the notes after them.", "structure": {"cell": {"a": 10.987, "c": 6.964}, "sites": [["Ba", "2a", 0, 0, 0], ["Ba", "8h", 0.2187, 0.3999, 0], ["Zn", "2b", 0, 0, 0.5], ["I", "8h", 0.0915, 0.691, 0]], "relaxed_in": "r²SCAN+rVV10", "before_relaxation": {"source": "a calculated one from the Alexandria database", "space_group": "I4/m", "cell": {"a": 11.215, "c": 7.042}, "sites": [["Ba", "2a", 0, 0, 0], ["Ba", "8h", 0.2214, 0.4002, 0], ["Zn", "2b", 0, 0, 0.5], ["I", "8h", 0.0897, 0.6887, 0]]}}, "values": {"formation_energy_eV_per_atom": -1.312, "energy_above_hull_meV_per_atom": 0, "cohesive_energy_eV_per_atom": 3.17, "band_gap_eV": 0.0, "states_at_fermi_level_per_eV_per_atom": 0.61, "unenhanced_sommerfeld_coefficient_mJ_per_K2_per_mol_of_atoms": 1.44, "density_g_per_cm3": 4.98, "volume_Å3_per_atom": 42.03, "magnetic_order": "antiferromagnetic", "kind_of_order_is_decided_in_this_method": true, "net_moment_μB_per_formula_unit": 0.0, "formation_energy_with_spin_orbit_eV_per_atom": -1.302, "band_gap_with_spin_orbit_eV": 0.0, "states_at_fermi_level_with_spin_orbit_per_eV_per_atom": 0.61, "dimensions_of_bonding": 3, "is_polar": false, "nearest_neighbours_Å": {"Ba–Zn": 3.28, "Ba–I": 3.49}, "neighbours": {"Ba1": "2 Zn at 3.48 Å and 4 I at 3.54 Å", "Ba2": "1 Zn at 3.28 Å and 5 I at 3.49 to 3.55 Å", "Zn": "6 Ba (4 at 3.28 and 2 at 3.48 Å) [octahedron]", "I": "6 Ba at 3.49 to 3.55 Å"}, "lowest_mixture_of_other_formulas": [{"formula": "BaI2", "space_group": "Pnma", "share_of_atoms": 0.525, "formation_energy_eV_per_atom": -2.096, "structure_is_from": "the Materials Project"}, {"formula": "Ba2Zn2I", "space_group": "R-3m", "share_of_atoms": 0.25, "formation_energy_eV_per_atom": -0.833, "structure_is_from": "Alexandria"}, {"formula": "Ba", "share_of_atoms": 0.225}], "energy_above_that_mixture_meV_per_atom": -4}, "notes_on_the_results": {"notes": ["Through its 4 I, Ba1 shares edges with 4 Ba, and corners with 12 Ba (Ba–I–Ba 86 to 173°). Through its 5 I, Ba2 shares edges with 8 Ba, and corners with 9 Ba (Ba–I–Ba 83 to 180°). That count leaves out Zn.", "In its magnetic order, a distortion shifts atoms by up to 0.02 Å, which is averaged out in the structure that is given."], "on_the_method": {"known_error": "On compounds with a large volume per atom in our tests, it missed measured formation enthalpies by 0.06 eV per atom and volumes by 1.7% on average. Its competing phases and elements may have used any of our builds. Put on one zero, their energies agreed within 0.13 meV per atom in nine of ten, but about one magnetic run in fifty ended in another state."}}, "run_times": {"relaxation_and_ground_state": ["The learned potential PET-MAD, first guess at the structure, which DFT may not use (10 atoms): 11 s on 4 vCPUs (AMD EPYC).", "Our DFT code, r²SCAN+rVV10 single point, 6 runs (10 atoms): from 19 s (96 k-points, light settings) to 2.0 min (32 k-points, spin-polarised, light settings) on 4 vCPUs (Intel Xeon), summing to 5.8 min.", "Our DFT code, r²SCAN+rVV10 single point, 7 runs (spin-polarised, light settings): from 6 s (10 atoms, 96 k-points) to 58 s (20 atoms, 48 k-points) on 16 vCPUs, summing to 3.7 min.", "Our DFT code, r²SCAN+rVV10 relaxation, 3 runs (spin-polarised): from 22 s (10 atoms, 256 k-points, 2 steps) to 10 min (20 atoms, 128 k-points, 4 steps) on 16 vCPUs, summing to 11 min.", "Our DFT code, r²SCAN+rVV10 single point with band energies (20 atoms, 128 k-points, bands at 184 k-points, spin-polarised): 10 min on 16 vCPUs (Intel Xeon).", "Our DFT code, r²SCAN+rVV10 single point with density of states (20 atoms, 36 k-points, 288-point k-mesh for the density of states, spin-polarised): 88 s on 16 vCPUs (AMD EPYC).", "Our DFT code, r²SCAN+rVV10+SOC single point with density of states (20 atoms, 36 k-points, 288-point k-mesh for the density of states): 7.2 min on 16 vCPUs (AMD EPYC).", "Together these used 9.3 vCPU-hours."]}}